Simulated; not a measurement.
{"reaction": "ZnBr2 + NH3 → ZnBr(NH2) + HBr", "what": "Exchange of Br in zinc dibromide with NH3, in the gas", "ligands": {"NH2": "amido"}, "about": "Each species is calculated as one uncharged molecule in vacuum, in its lowest form found, whatever its form in a real solid, liquid or vapour. Molecules are chosen to fill series, and some have never been made.", "series": ["Exchange of Br in MBr2 with NH3, in the gas", "Exchange of X in ZnX2 with NH3, in the gas", "Exchange of Br in ZnBr2 with a co-reactant, in the gas"], "method": {"program": "The DFT code, in Gaussian basis sets, with all electrons and scalar relativity (X2C).", "structures": "Shapes, conformers and spins were searched with the learned potential OrbMol-v2. The lowest few of each spin were then relaxed in PBE0-D3(BJ), which also gave the harmonic vibrations. That used x2c-TZVPPall on C and H, and the energies' basis on other atoms.", "energies": "Single points on those structures, each with a search for lower electronic states, in x2c-TZVPPall (quadruple zeta from K on) with added diffuse functions, and with no counterpoise correction. Open shells are unrestricted, and so is a singlet where that lowers it. Each species has the spin that is lowest in ωB97M-V, which is the main method. ωB97M(2) is a double hybrid.", "CCSD(T)": "On restricted Hartree–Fock orbitals, in x2c-TZVPPall, plus MP2's change on going to x2c-QZVPPall with added diffuse functions. Hf to Hg instead have cc-pwCVTZ-PP and cc-pwCVQZ-PP, with core potentials. The valence is correlated, with any shells just under it, and the rest is frozen. It isn't extrapolated to a complete basis.", "thermal_terms": "An ideal gas at 1 bar, of rigid rotors with PBE0-D3(BJ)'s unscaled harmonic vibrations. The entropy of modes under about 100 cm⁻¹ is damped by Grimme's formula. Only one conformer counts, so entropies and free energies of floppy molecules are rough. All the methods share these terms, and the spin–orbit shift.", "charges_and_bond_orders": "Intrinsic charges and spin populations come from the DFT code's own form of intrinsic atomic orbitals, and bond orders are Wiberg–Mayer indices in similar orbitals.", "spin_orbit_coupling": "Only degenerate radicals' first-order lowering is counted, from their PBE0 orbitals, or for a free atom from the DFT code's built-in PBE atom."}, "check_against_measurements": "This reaction counts as unchecked, as the check had too few cases like it. On 30 measured exchange enthalpies (nearly all the mean, per ligand, of replacing all of a centre's halides, methyls or hydrides with HF or water), ωB97M-V is off by a mean of 5 kJ/mol (11%), and passes the marks that were set beforehand.", "check_of_the_search": "Of 139 random reactions that were searched again, with 2.5 times the effort and other random starts, 0 of 263 species and 2 of 32 saddles came out over 4 kJ/mol lower. The largest fall in a barrier was 41 kJ/mol (13%). The reaction enthalpies moved by a mean of 0.1 kJ/mol (0.04%). That leaves out 1 whose repeat hadn't ended.", "products_less_reactants": {"enthalpy_at_298_K_kJ_per_mol": {"ωB97M-V": 118.8, "PBE0-D3(BJ)": 122.1, "r²SCAN-D4": 117.6, "ωB97M(2)": 119.6, "CCSD(T)": 114.2}, "agreement": "The 5 values agree on its sign. They span 8 kJ/mol, or 7% of ωB97M-V's.", "its_parts_kJ_per_mol": {"ωB97M-V electronic energy": 131.3, "spin–orbit shift": 0.0, "PBE0-D3(BJ) zero-point energy": -12.1, "heating to 298 K": -0.4}, "PBE0-D3(BJ)_entropy_at_298_K_J_per_mol_K": 18, "ωB97M-V_Gibbs_energy_at_1_bar_kJ_per_mol": {"298 K": 114, "500 K": 109, "700 K": 103}, "D3(BJ)_dispersion's_part_of_PBE0's_value_kJ_per_mol": 0.5}, "barrier": {"path": "One step, in the reactant's spin, in which one molecule of the co-reactant binds to the centre, and passes a hydrogen to the leaving ligand's donor atom. No other mechanism was searched, and one may be faster. Any complex of the two reactants isn't calculated here. Where a Lewis acid meets a base such as NH3 or H2O, the barrier from their complex can be higher by 100 kJ/mol or more.", "no_result": "The learned potential OrbMol-v2 found a saddle point, but neither PBE0-D3(BJ) nor ωB97M-V gave one from it that joins these reactants and products. That doesn't show that there is none."}, "species": [{"species": "ZnBr2", "name": "zinc dibromide", "formula": "Br2Zn", "spin": "singlet", "starts_relaxed": {"by the learned potential": 8, "by DFT, until clearly higher": 3}, "in_PBE0-D3(BJ)": {"bonds_to_the_centre": [{"ligand": "Br", "count": 2, "distances_Å": {"Zn–Br": 2.203}, "bond_order": 0.55, "relaxed_force_constant_N_per_m": 229, "ligand's_intrinsic_charge_e": -0.63}], "angles_degrees": {"Br–Zn–Br": [180]}, "centre's_charge_e": {"intrinsic": 1.27, "Bader": 0.97}, "dipole_moment_D": 0.0, "highest_filled_level_eV": -8.56, "orbital_gap_eV": 6.74, "zero_point_energy_kJ_per_mol": 4.8, "entropy_at_298_K_J_per_mol_K": 295, "strongest_harmonic_infrared_bands_[cm⁻¹,km/mol]": [[406, 55]], "atoms_Å": "Zn 0.000 0.000 0.000; Br -1.886 0.388 1.071; Br 1.885 -0.388 -1.071"}}, {"species": "NH3", "name": "ammonia", "formula": "H3N", "smiles": "N", "spin": "singlet"}, {"species": "ZnBr(NH2)", "name": "amidobromozinc", "formula": "H2BrNZn", "spin": "singlet", "starts_relaxed": {"by the learned potential": 24, "by DFT, until clearly higher": 3}, "in_PBE0-D3(BJ)": {"bonds_to_the_centre": [{"ligand": "Br", "count": 1, "distances_Å": {"Zn–Br": 2.207}, "bond_order": 0.53, "relaxed_force_constant_N_per_m": 223, "ligand's_intrinsic_charge_e": -0.66}, {"ligand": "NH2", "count": 1, "distances_Å": {"Zn–N": 1.805}, "bond_order": 0.58, "relaxed_force_constant_N_per_m": 301, "ligand's_intrinsic_charge_e": -0.64}], "angles_degrees": {"Br–Zn–N": [175]}, "centre's_charge_e": {"intrinsic": 1.3, "Bader": 1.02}, "dipole_moment_D": 2.05, "highest_filled_level_eV": -7.42, "orbital_gap_eV": 6.26, "zero_point_energy_kJ_per_mol": 67.4, "entropy_at_298_K_J_per_mol_K": 306, "strongest_harmonic_infrared_bands_[cm⁻¹,km/mol]": [[466, 126], [691, 52], [780, 17], [3562, 12], [3655, 18]], "atoms_Å": "Zn 0.000 0.000 0.000; Br 2.089 -0.418 -0.576; N -1.698 0.467 0.397; H -2.418 -0.146 0.041; H -1.890 0.632 1.376"}}, {"species": "HBr", "name": "hydrogen bromide", "formula": "HBr", "smiles": "Br", "spin": "singlet"}], "run_times": ["search over shapes, conformers and spins, with the learned potential OrbMol-v2, 4 runs (2 to 5 atoms): 10 to 21 s each on 4 vCPUs (AMD EPYC, Intel Xeon).", "PBE0-D3(BJ) relaxations and vibrations, in the DFT code, 4 runs (2 to 5 atoms): 6 to 173 s each on 4 vCPUs (AMD EPYC).", "single points in four functionals, with PBE0's charges and bond orders, in the DFT code, 4 runs (2 to 5 atoms): 10 to 60 s each on 4 vCPUs (AMD EPYC).", "CCSD(T) in a triple-zeta basis, and MP2 in a quadruple-zeta one, in the DFT code, 2 runs (3 to 5 atoms): 13 to 27 s each on 8 vCPUs (AMD EPYC).", "CCSD(T) in a triple-zeta basis, and MP2 in a quadruple-zeta one, in the DFT code, 2 runs (2 to 4 atoms): 3 s each on 4 vCPUs (AMD EPYC).", "search for the saddle point, with the learned potential OrbMol-v2 (7 atoms): 202 s on 4 vCPUs (AMD EPYC).", "PBE0-D3(BJ) saddle search and vibrations, in the DFT code (7 atoms): 821 s on 4 vCPUs (AMD EPYC).", "ωB97M-V saddle search, relaxations and vibrations, in the DFT code (7 atoms): 1,093 s on 8 vCPUs (AMD EPYC)."]}